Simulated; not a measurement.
{"formula": "AgCu3F7", "space_group": "C2/m", "property": "altermagnetism and spin splitting", "method": {"name": "r²SCAN+U (U = 3 eV on Cu)", "program": "dft", "known_error": "Its classing of a given order agreed with a second analysis for all 137 antiferromagnets in our tests, so it is as sure as the calculated order and structure."}, "notes": ["The remaining notes are on the crystal's structure and ground state.", "In our tests on five chlorides and bromides, the gap in r²SCAN with a U was up to 1.5 eV too narrow. We have tested no fluoride, whose gap may be several eV too narrow.", "r²SCAN+U can choose the wrong magnetic order, or give one to a crystal that really has none.", "Where Cu is beyond divalent, the gap and the moments can be false: r²SCAN with a U gave both to LaCuO₃, whose films are paramagnetic metals (Wang et al., arXiv:2504.07369, 2025)."], "values": {"is_altermagnet": false, "largest_spin_moment_within_a_sphere_μB": 0.8}, "structure": {"cell": {"a": 7.627, "b": 7.11, "c": 5.456, "beta": 113.99}, "sites": [["Ag", "2a", 0, 0, 0], ["Cu", "2b", 0, 0.5, 0], ["Cu", "4h", 0, 0.2789, 0.5], ["F", "2c", 0, 0, 0.5], ["F", "4i", 0.341, 0, 0.2663], ["F", "8j", 0.1193, 0.3, 0.2547]], "relaxed_in": "r²SCAN+U (U = 3 eV on Cu)", "starting_structure": "a calculated one from the Alexandria database"}, "ground_state": {"method": "r²SCAN+U", "program": "dft", "energy_above_hull_meV_per_atom": 73, "magnetic_order": "antiferromagnetic"}, "notes_on_the_results": {"notes": ["In the calculated order, spins are opposed in all of the Cu1–Cu2 pairs at 3.15 Å and in half of the Cu2–Cu2 pairs at 3.84 Å. An element's sites are numbered as they come in the structure. The real crystal's pattern can be another.", "It isn't an altermagnet, since a translation takes one spin's atoms to the other's, which makes the two spins' bands the same at every k-point. None of the orders that were searched is one."]}}